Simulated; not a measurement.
{"formula": "Zn2MnTa2O8", "space_group": "C2/c", "property": "magnetic ground state among collinear orders", "method": {"name": "r²SCAN+U (U = 1.7 eV on Mn)", "program": "dft", "known_error": "On oxides and halides with a U in our tests, it told rightly whether a magnet has a net moment or is an antiferromagnet in 158 of 184, missed measured ordered moments by 0.3 μB on average, and gave an order to 10 of 11 that really have none. Its competing phases and elements may have used one too. Put on one zero, their energies agreed within 0.13 meV per atom in nine of ten, but about one magnetic run in fifty ended in another state."}, "notes": ["The moments are spins alone, and a site's is that within a sphere whose radius is about 0.4 of its atom's shortest bond.", "The values with spin–orbit coupling rest on a further run, with no atom moved and the spins started along c. All the others leave it out.", "In our tests on oxides of divalent Mn or Ni, the gap in r²SCAN with a U was mostly too narrow, by up to 1.8 eV."], "caution": "Some of these results are doubtful; see the notes after them.", "values": {"magnetic_order": "antiferromagnetic", "kind_of_order_is_decided_in_this_method": true, "net_moment_μB_per_formula_unit": 0.0, "site_moments_μB": {"Mn": [4.24, -4.24]}, "with_spin_orbit": {"sizes_of_spin_moments_μB": {"Mn": 4.24}}, "without_it_on_the_same_k_points": {"sizes_of_spin_moments_μB": {"Mn": 4.24}}, "list_of_orders": [{"order": "the ground state's order (spins opposed in all of the Mn–Mn pairs at 3.21 Å, all at 4.84 Å and all at 10.08 Å)", "energy_meV_per_magnetic_atom": -4.6}, {"order": "spins opposed in all of the Mn–Mn pairs at 3.21 Å, all at 4.84 Å and none at 10.08 Å", "energy_meV_per_magnetic_atom": -4.6}, {"order": "spins opposed in all of the Mn–Mn pairs at 3.21 Å, none at 4.84 Å and half at 10.08 Å", "energy_meV_per_magnetic_atom": -4.5}, {"order": "spins opposed in half of the Mn–Mn pairs at 3.21 Å, half at 4.84 Å and half at 10.08 Å", "energy_meV_per_magnetic_atom": -2.9}, {"order": "parallel spins", "energy_meV_per_magnetic_atom": 0}]}, "structure": {"cell": {"a": 19.35, "b": 5.911, "c": 5.243, "beta": 90.22}, "sites": [["Zn", "8f", 0.22, 0.1522, 0.2341], ["Mn", "4e", 0, 0.156, 0.25], ["Ta", "8f", 0.1173, 0.3404, 0.7339], ["O", "8f", 0.0609, 0.1254, 0.5935], ["O", "8f", 0.0718, 0.3908, 0.0656], ["O", "8f", 0.1805, 0.396, 0.4354], ["O", "8f", 0.1941, 0.1466, 0.8649]], "relaxed_in": "r²SCAN+U (U = 1.7 eV on Mn)", "starting_structure": "a measured one from the Crystallography Open Database"}, "ground_state": {"method": "r²SCAN+U", "program": "dft", "energy_above_hull_meV_per_atom": 8}, "notes_on_the_results": {"notes": ["By their coarse meshes of k-points, the list's energies can be several meV off.", "Spins are opposed in all of the Mn–Mn pairs at 3.21 Å. The spins form alternating (001) layers, 2.6 Å apart.", "This is the lowest state found from nine collinear starts. The list's distances and energies, per Mn, are from rougher runs with fewer k-points, on the structure relaxed from parallel spins. With the full k-points, and relaxed only where that promised a gain, this state lies 4.6 meV per Mn below parallel spins. Relaxing this order promised next to no gain, so its structure is the one to which the parallel start relaxed. The list leaves out further states, from −2.8 up."]}}